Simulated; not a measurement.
{"formula": "GaSi23", "space_group": "Pm-3n", "property": "surface energy and work function", "of": {"face": "(1 1 1)", "terminations": ["Si, with 3 Si at 0.73 Å beneath it as cut", "Si, with Ga at 0.29 Å and 3 Si at 0.73 Å beneath it as cut"]}, "method": {"name": "r²SCAN on a slab", "program": "dft", "known_error": "In our r²SCAN tests, work functions were 0.2 eV too low on average and up to 0.7 (37 faces of 16 crystals), and five elements' mean surface energies within 21% of measurement; compounds' are untested."}, "notes": ["The surface stress is rough: in our test on one face of a metal, it went from 0.8 to 1.9 N/m with the mesh and the thickness.", "The cut isn't flat, but goes round some atoms.", "The cut breaks 7.8 Si–Si (2.35 to 2.38 Å) bonds per nm², for the two new faces together.", "The slab's two sides differ, so its energy and stress are their means, and any pair of numbers is in the order of the terminations.", "The slab is bare and stoichiometric. A learned potential (PET-OMat) chose its cut and starting positions, from which r²SCAN relaxed it, with its middle held. A reconstruction may have been missed, and no other thickness was tried."], "values": {"mean_surface_energy_J_per_m2": 1.05, "work_function_eV": [4.97, 4.86], "mean_tensile_surface_stress_averaged_over_directions_N_per_m": -0.7, "outer_atoms_move_out_from_slab_middle_A": [{"Si": 0.13}, {"Si": 0.14}]}, "structure": {"cell": {"a": 10.19}, "sites": [["Ga", "2a", 0, 0, 0], ["Si", "6c", 0.25, 0, 0.5], ["Si", "16i", 0.1833, 0.1833, 0.1833], ["Si", "24k", 0, 0.3081, 0.1171]], "relaxed_in": "r²SCAN", "starting_structure": "a calculated one from the Alexandria database", "slab": {"atoms": 96, "thickness_A": 11.8, "surface_cell": {"a": 14.41, "b": 14.41, "gamma": 60.0}}}, "ground_state": {"method": "r²SCAN", "program": "dft", "energy_above_hull_meV_per_atom": 132, "magnetic_order": "none"}, "notes_on_the_results": {"notes": ["Relaxing forms new Ga–Si bonds of 2.47 Å.", "The remaining notes are on the crystal's structure and ground state.", "The ground state's Fermi level lies about 0.3 eV above a gap of about 0.9 eV, with 2 electrons between them for every 48 atoms."]}, "run_times": {"this_property": ["The learned potential PET-OMat, first guess at the structure, which DFT may not use (48 atoms): 8 s on 4 vCPUs (Intel Xeon).", "The learned potential PET-OMat, screening and relaxations of candidate slabs, 4 runs: from 1.7 min (at most 112 atoms, 1 face) to 8.5 min (at most 200 atoms, 4 faces) on 16 vCPUs, summing to 16 min.", "r²SCAN relaxation in a fixed cell, 5 runs (cell with vacuum): from 45 s (48 atoms, 16 k-points, 6 steps) to 1.9 min (96 atoms, 12 k-points, 10 steps) on 16 vCPUs (AMD EPYC), summing to 6.1 min.", "r²SCAN single point, 5 runs: from 37 s (48 atoms, 36 k-points, cell with vacuum) to 93 s (96 atoms, 24 k-points, cell with vacuum) on 16 vCPUs (AMD EPYC), summing to 5.7 min.", "r²SCAN single point, 3 runs (48 atoms): from 52 s (192 k-points) to 2.1 min (252 k-points) on 4 vCPUs, summing to 4.6 min.", "Together these used 7.8 vCPU-hours.", "These runs were for 5 cuts of its faces together."]}}